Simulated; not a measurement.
{"formula": "SiO2", "space_group": "C2/c", "property": "electronic permittivity and Born charges", "method": {"name": "HSE06 perturbation theory, with the ions held, on the structure from r²SCAN", "program": "dft", "known_error": "In our tests of HSE06 on 19 crystals without moments, the electronic permittivity was typically 2% from the measured one, and at worst 35% too low."}, "notes": ["The indices and the reflectance, at normal incidence, hold well below the gap and above the vibrations, and the polarisability is by Clausius and Mossotti's relation. A single permittivity is a mean over directions, and the single index and the reflectance follow from the mean electronic permittivity. The principal indices are listed lowest first, and the birefringence is their spread.", "Tensors have x along a and y in the plane of a and b, and a Born tensor is that of the atom at its site's listed position, with a row for each direction of the field. An element's sites are numbered in the structure's order.", "The structure's stability wasn't tested in HSE06.", "The remaining notes are on the crystal's structure and ground state.", "The measured crystal that matches it was made under high pressure, and may be only metastable at normal pressure.", "A real form can lie above another if it is made at high pressure or temperature. DFT can also misrank two forms, as r²SCAN puts rutile above anatase, and hcp Co above bcc.", "The gap in r²SCAN is typically 20 to 30% too narrow, by our tests."], "caution": "The crystal's structure or ground state is in some doubt; see the notes after the results.", "structure": {"cell": {"a": 7.148, "b": 12.396, "c": 7.134, "beta": 119.56}, "sites": [["Si", "8f", 0.1822, 0.1415, 0.0725], ["Si", "8f", 0.216, 0.4081, 0.4588], ["O", "4c", 0.25, 0.25, 0], ["O", "4e", 0, 0.3659, 0.25], ["O", "8f", 0.0759, 0.1261, 0.5606], ["O", "8f", 0.209, 0.4617, 0.977], ["O", "8f", 0.2343, 0.3536, 0.6721]], "relaxed_in": "r²SCAN", "starting_structure": "a measured one from the Crystallography Open Database"}, "values": {"electronic_permittivity": 2.49, "refractive_index": 1.58, "principal_refractive_indices": [1.577, 1.577, 1.58], "birefringence": 0.004, "reflectance_below_the_gap": 0.05, "electronic_polarisability_Å3_per_formula_unit": 2.72, "electronic_permittivity_tensor": [[2.49, 0, 0], [0, 2.49, 0], [0, 0, 2.49]], "born_charges_e": [{"site": "Si1", "mean": 3.5, "tensor": [[3.44, 0.26, -0.09], [0.16, 3.69, -0.16], [-0.17, -0.1, 3.37]]}, {"site": "Si2", "mean": 3.38, "tensor": [[3.46, 0.21, 0.14], [-0.12, 3.13, -0.12], [0.23, -0.21, 3.55]]}, {"site": "O1", "mean": -1.82, "tensor": [[-1.56, -0.89, 0.31], [-0.85, -2.65, 0.52], [0.31, 0.52, -1.25]]}, {"site": "O2", "mean": -1.72, "tensor": [[-1.6, 0, -0.84], [0, -1.21, 0], [-0.8, 0, -2.34]]}, {"site": "O3", "mean": -1.71, "tensor": [[-2.58, 0.3, -0.34], [0.35, -1.22, 0.06], [-0.34, 0.07, -1.33]]}, {"site": "O4", "mean": -1.68, "tensor": [[-1.42, 0.41, 0.07], [0.33, -2.43, -0.09], [0.08, -0.15, -1.18]]}, {"site": "O5", "mean": -1.73, "tensor": [[-1.32, -0.15, 0.47], [-0.11, -1.25, 0.3], [0.46, 0.3, -2.63]]}]}, "measured": ["The measured refractive index is 1.594, for visible light polarised along b (assessed by Fleischer et al., U.S. Geological Survey Bulletin 1627, 1984). In this crystal's measurements, a, b and c should be those of about 7.14, 12.37 and 7.12 Å. They haven't been renamed to suit the calculated cell, which may name its axes otherwise, as may the papers.", "An index that is measured with visible or near-infrared light lies above its long-wavelength limit, and the more so the nearer the light is to the gap.", "Measured on SiO2 (amorphous): electronic permittivity 2.1.", "Measured on SiO2 (phase not stated): electronic permittivity 2.3 (square of refractive index).", "Measured on SiO2 (α-quartz, P3121): electronic permittivity 2.4.", "Measured: refractive index 1.599 (coesite, monoclinic, at 589 nm).", "Measured: refractive index 1.596 (coesite, single value).", "Measured: size of the birefringence 0.005 (coesite, at 589 nm)."], "ground_state": {"method": "r²SCAN", "program": "dft", "energy_above_hull_meV_per_atom": 14, "magnetic_order": "none"}, "notes_on_the_results": {"notes": ["The remaining notes are on the crystal's structure and ground state.", "The crystal lies 14 meV per atom above another structure of this formula, a measured one (COD 9005017) in space group P3_221."]}, "run_times": {"this_property": ["HSE06 single point (24 atoms, 8 k-points): 12 s on 16 vCPUs (AMD EPYC).", "HSE06 DFPT permittivity and Born charges with their ground state (24 atoms, 8 k-points): 4.1 min on 16 vCPUs (AMD EPYC).", "Together these used 69 vCPU-minutes."]}}